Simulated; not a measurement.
{"formula": "AcAg5S4", "space_group": "P-1", "property": "electric field gradients and quadrupole couplings", "method": {"name": "r²SCAN", "program": "dft", "known_error": "In our tests on 74 crystals, 83 quadrupole couplings of various elements lay typically 10% from the measured ones, and within 25% four times in five, though small ones can be far off."}, "notes": ["The gradients are for atoms at rest. Vzz is the tensor's principal value of largest size. A coupling is the size of eQVzz/h, for the isotope's tabulated quadrupole moment Q (Stone, IAEA, INDC(NDS)-0833, 2021). A site's number counts its element's sites in the structure's order.", "We haven't compared a gradient at Ac with measurement, so the known error doesn't cover it.", "The values leave out spin–orbit coupling.", "The remaining notes are on the crystal's structure and ground state.", "r²SCAN puts Cu's and Ag's filled d levels too high, so such a compound's gap is typically 0.6 to 1.1 eV too narrow, and can close."], "structure": {"cell": {"a": 4.546, "b": 7.753, "c": 8.073, "alpha": 116.48, "beta": 104.63, "gamma": 93.24}, "sites": [["Ag", "1a", 0, 0, 0], ["Ag", "2i", 0.1906, 0.4437, 0.8706], ["Ag", "2i", 0.3778, 0.0144, 0.7366], ["Ac", "1h", 0.5, 0.5, 0.5], ["S", "2i", 0.138, 0.7391, 0.75], ["S", "2i", 0.384, 0.7079, 0.2677]], "relaxed_in": "r²SCAN", "starting_structure": "a calculated one from the Alexandria database"}, "values": {"sites": {"Ag1": {"Vzz_1e21_V_per_m2": -18.1, "asymmetry": 0.13}, "Ag2": {"Vzz_1e21_V_per_m2": 9.69, "asymmetry": 0.75}, "Ag3": {"Vzz_1e21_V_per_m2": -18.8, "asymmetry": 0.18}, "Ac": {"Vzz_1e21_V_per_m2": 13.4, "asymmetry": 0.39}, "S1": {"Vzz_1e21_V_per_m2": -6.87, "asymmetry": 0.68, "Vzz_axis": "at 86° to its shortest bond (to Ag)", "isotope": "33S", "quadrupole_coupling_size_MHz": 11.5, "highest_NQR_line_MHz": 6.19}, "S2": {"Vzz_1e21_V_per_m2": -4.92, "asymmetry": 0.76, "Vzz_axis": "at 58° to its shortest bond (to Ag)", "isotope": "33S", "quadrupole_coupling_size_MHz": 8.26, "highest_NQR_line_MHz": 4.51}}}, "ground_state": {"method": "r²SCAN", "program": "dft", "energy_above_hull_meV_per_atom": 66, "magnetic_order": "none"}, "notes_on_the_results": {"notes": ["By Löwdin's projections, S1's p orbital along the axis of Vzz holds 1.70 electrons, and the two across it 1.57 each on average; S2's p orbital along the axis of Vzz holds 1.67 electrons, and the two across it 1.61 each on average. These counts move charge from anions to cations, so they compare only between sites with like neighbours, and to about 0.03 electron. In our tests an imbalance of under 0.2 electron followed the gradient poorly."]}, "run_times": {"this_property": ["r²SCAN single point with electric field gradients (10 atoms, 200 k-points): 17 s on 16 vCPUs (Intel Xeon).", "r²SCAN single point (10 atoms, 200 k-points): 31 s on 16 vCPUs (Intel Xeon).", "Together these used 13 vCPU-minutes."]}}